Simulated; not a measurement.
{"formula": "C5H4O3", "space_group": "P2_12_12_1", "property": "Bader charges", "method": {"name": "r²SCAN+rVV10, with Bader's analysis of the density", "program": "our DFT code", "known_error": "In our tests on over 100 crystals, our DFT code's and VASP's mean charges of an element differed by 0.01 e in the median, and by about 0.3 e at most, in perchlorates, where our DFT code's match a calculation with all the electrons."}, "notes": ["Sites are numbered by element in the order of the structure's list, and are given only where an element's atoms differ by 0.05 e or more.", "A Bader charge is not an oxidation state: in a salt it's usually smaller, and in an alloy it also counts how the atoms share the space.", "Our own script averages the atoms' charges, and gives any maximum of the density on a bond between two like atoms of a non-metal or metalloid to those atoms.", "The remaining notes are on the crystal's structure and ground state.", "In a crystal of molecules, the gap in r²SCAN+rVV10 was typically 35 to 45% narrower than by G₀W₀ in our tests."], "structure": {"cell": {"a": 5.38, "b": 7.132, "c": 12.126}, "sites": [["C", "4a", 0.0055, 0.0946, 0.0342], ["C", "4a", 0.1083, 0.0879, 0.539], ["C", "4a", 0.133, 0.8912, 0.1987], ["C", "4a", 0.142, 0.2322, 0.7059], ["C", "4a", 0.1582, 0.9796, 0.0875], ["H", "4a", 0.0355, 0.3071, 0.2921], ["H", "4a", 0.0476, 0.1408, 0.9512], ["H", "4a", 0.1646, 0.6426, 0.4279], ["H", "4a", 0.1383, 0.9897, 0.2678], ["O", "4a", 0.0032, 0.7109, 0.8866], ["O", "4a", 0.0086, 0.0542, 0.4526], ["O", "4a", 0.0783, 0.3377, 0.7777]], "relaxed_in": "r²SCAN+rVV10", "starting_structure": "a measured one from the Crystallography Open Database"}, "values": {"mean_charges_e": {"C": 0.63, "H": 0.11, "O": -1.19}, "charges_of_unlike_sites_e": {"C1": 0.0, "C2": 1.55, "C3": 0.0, "C4": 1.61, "C5": -0.02, "O1": -1.12, "O2": -1.22, "O3": -1.24}, "mean_basin_volumes_Å3": {"C": 8.3, "H": 5.8, "O": 16.5}}, "ground_state": {"method": "r²SCAN+rVV10", "program": "our DFT code", "energy_above_hull_meV_per_atom": 247, "magnetic_order": "none"}, "notes_on_the_results": {"notes": ["The remaining notes are on the crystal's structure and ground state.", "Its volume ends 5% smaller than in the measured structure from which it began. The calculation leaves out thermal and zero-point expansion."]}, "run_times": {"this_property": ["Our DFT code, r²SCAN+rVV10 single point with Bader charges (48 atoms, 80 k-points): 16 s on 16 vCPUs (AMD EPYC)."]}}